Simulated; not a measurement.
{"formula": "C3H7ClOSn", "space_group": "P2_1/c", "property": "relaxed structure and formation energy", "method": {"name": "r²SCAN+rVV10", "program": "dft", "known_error": "On molecular and organic crystals with hydrogen in our tests, none with a Hubbard U, it put 14 formation energies 0.1 eV per atom below their measured enthalpies, and made volumes 5% too small, on average. Its competing phases and elements may have used any of our builds. Put on one zero, their energies agreed within 0.13 meV per atom in nine of ten, but about one magnetic run in fifty ended in another state."}, "notes": ["A learned potential took the relaxation's first steps, and DFT finished it. No distortion of lower symmetry was looked for, except any that an order of spins or orbitals brings, so the crystal may be unstable against one.", "The values with spin–orbit coupling rest on a further run, with no atom moved. All the others leave it out.", "The hull is built from a list of measured and predicted phases of these elements, in the same method. Most of those were relaxed by a learned potential and then loosely by DFT, which in a few left the potential's cell as it was.", "The formation energy leaves out zero-point energy, which matters with so much hydrogen.", "The cohesive energy is relative to free atoms, and not to free molecules.", "An organic compound can lie far above the hull and still keep, since its bonds change only over high barriers.", "The groups are judged by their atoms' distances, and leave out bonds to metals.", "A label such as H1 counts that element's sites, in the structure's order.", "Our list of phases has no other structure of this formula, so none was compared.", "In a crystal of molecules, the gap in r²SCAN+rVV10 was typically 35 to 45% narrower than by G₀W₀ in our tests."], "values": {"formation_energy_eV_per_atom": -0.46, "energy_above_hull_meV_per_atom": 80, "cohesive_energy_eV_per_atom": 4.08, "band_gap_eV": 3.45, "gap_is_direct": false, "least_direct_gap_eV": 3.46, "density_g_per_cm3": 2.47, "volume_Å3_per_atom": 11.03, "magnetic_order": "none", "formation_energy_with_spin_orbit_eV_per_atom": -0.458, "band_gap_with_spin_orbit_eV": 3.42, "least_direct_gap_with_spin_orbit_eV": 3.43, "covalent_groups_of_non_metals_per_formula_unit": {"C3H7O": 1}, "dimensions_of_bonding": 0, "is_polar": false, "nearest_neighbours_Å": {"H–C": 1.09, "C–O": 1.44, "Sn–O": 2.13, "Sn–Cl": 2.56}, "neighbours": {"Sn": "2 O at 2.13 and 2.20 Å (71° apart) and 2 Cl at 2.56 and 3.12 Å [distorted SnO₂Cl trigonal pyramid; 1 more Cl at 3.74 Å]", "H1, H2, H3, H4, H5, H6 and H7": "1 C at 1.09 Å", "C1": "1 H at 1.09 Å, 1 O at 1.44 Å and 2 C at 1.52 Å", "C2 and C3": "3 H at 1.09 Å and 1 C at 1.52 Å", "O": "1 C at 1.44 Å and 2 Sn at 2.13 and 2.20 Å", "Cl": "2 Sn at 2.56 and 3.12 Å (101° apart)"}, "shortest_distances_of_other_pairs_Å": {"Sn–C": 3.18, "Sn–Sn": 3.51}, "lowest_mixture_of_other_formulas": [{"formula": "CH4", "space_group": "I-43m", "share_of_atoms": 0.673, "formation_energy_eV_per_atom": -0.258, "structure_is_from": "the Materials Project"}, {"formula": "SnCl2", "space_group": "Pnma", "share_of_atoms": 0.115, "formation_energy_eV_per_atom": -1.218, "structure_is_from": "the Materials Project"}, {"formula": "SnO2", "space_group": "P4_2/mnm", "share_of_atoms": 0.115, "formation_energy_eV_per_atom": -1.953, "structure_is_from": "the Materials Project"}, {"formula": "C", "share_of_atoms": 0.096}], "energy_above_that_mixture_meV_per_atom": 80}, "measured": ["Measured at 150 K: a = 9.078 Å, b = 10.265 Å, c = 6.650 Å and β = 104.83° (Wang et al., Organometallics, 2014; COD 4084638). The relaxed volume is 4.3% smaller. In the measured cell, the relaxed fractional coordinates put every atom but H within 0.08 Å of its measured place, and every H within 0.18 Å. A measured place of H is often rough, above all where it was found with X-rays, which hardly see H and put it too near the atom that it is bonded to.", "Measured: volume 11.52 Å³/atom (150 K, diffraction)."], "structure": {"cell": {"a": 8.994, "b": 10.096, "c": 6.545, "beta": 105.2}, "sites": [["Sn", "4e", 0.0273, 0.1063, 0.3011], ["H", "4e", 0.2879, 0.0773, 0.8975], ["H", "4e", 0.303, 0.2463, 0.6279], ["H", "4e", 0.3237, 0.6598, 0.3357], ["H", "4e", 0.3652, 0.6226, 0.0914], ["H", "4e", 0.3689, 0.1227, 0.4774], ["H", "4e", 0.4826, 0.1671, 0.7307], ["H", "4e", 0.4941, 0.5725, 0.3336], ["C", "4e", 0.2885, 0.0455, 0.7378], ["C", "4e", 0.3642, 0.152, 0.6366], ["C", "4e", 0.3727, 0.5856, 0.2506], ["O", "4e", 0.1295, 0.03, 0.6212], ["Cl", "4e", 0.1753, 0.5742, 0.6635]], "relaxed_in": "r²SCAN+rVV10", "before_relaxation": {"source": "a measured one from the Crystallography Open Database", "space_group": "P2_1/c", "cell": {"a": 9.078, "b": 10.265, "c": 6.65, "beta": 104.83}, "sites": [["Sn", "4e", 0.0302, 0.1015, 0.3041], ["H", "4e", 0.2862, 0.0701, 0.8814], ["H", "4e", 0.3049, 0.2295, 0.6319], ["H", "4e", 0.3184, 0.6501, 0.3193], ["H", "4e", 0.3629, 0.6166, 0.1073], ["H", "4e", 0.3657, 0.1212, 0.4997], ["H", "4e", 0.4665, 0.1613, 0.7256], ["H", "4e", 0.474, 0.5748, 0.3259], ["C", "4e", 0.2852, 0.0426, 0.7368], ["C", "4e", 0.3625, 0.148, 0.6399], ["C", "4e", 0.3673, 0.586, 0.2483], ["O", "4e", 0.1279, 0.0284, 0.6186], ["Cl", "4e", 0.1688, 0.5775, 0.6665]]}}, "notes_on_the_results": {"notes": ["Through its 2 O and 2 Cl, Sn shares edges with 2 Sn. That count leaves out C.", "The strongest bonds, judged by their lengths, form separate Sn₂H₁₄C₆O₂Cl₂ groups, and the shortest contact between those is H–H at 2.27 Å. Between atoms other than H it is Sn–Cl at 3.12 Å.", "The formation energy is relative to grey Sn, H₂ molecules, graphite, O₂ molecules and Cl₂ molecules.", "The relaxed crystal is itself among the listed phases, and the Materials Project or the COD lists a sample in its space group.", "No moments survive from a start with parallel spins.", "The band gap is indirect, from the zone-boundary point k = (0.5, 0, 0) to Γ. The least direct gap lies at the zone-boundary point k = (0.5, 0, 0). Here k is in the reciprocal axes of the conventional cell."]}, "run_times": {"relaxation_and_ground_state": ["The learned potential PET-MAD, first guess at the structure, which DFT may not use (52 atoms): 15 s on 4 vCPUs (Intel Xeon).", "r²SCAN+rVV10 single point, 2 runs (52 atoms): 5 s (12 k-points) and 10 s (20 k-points, spin-polarised) on 16 vCPUs (AMD EPYC).", "r²SCAN+rVV10 relaxation, 2 runs (52 atoms): 14 s (72 k-points, 2 steps) and 17 s (20 k-points, 11 steps) on 16 vCPUs (AMD EPYC).", "r²SCAN+rVV10 single point with band energies, 2 runs (52 atoms, 20 k-points): 13 s (bands at 21 k-points) and 27 s (bands at 74 k-points) on 16 vCPUs.", "r²SCAN+rVV10+SOC single point with band energies (52 atoms, 12 k-points, bands at 14 k-points): 14 s on 16 vCPUs (AMD EPYC).", "Together these used 28 vCPU-minutes."]}}